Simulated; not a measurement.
{"formula": "CoP", "space_group": "Pnma", "property": "relaxed structure and formation energy", "method": {"name": "r²SCAN", "program": "dft", "known_error": "On magnetic metals in our tests, it missed measured formation enthalpies by 0.08 eV per atom and volumes by 2% on average. Its competing phases and elements may have used any of our builds. Put on one zero, their energies agreed within 0.13 meV per atom in nine of ten, but about one magnetic run in fifty ended in another state."}, "notes": ["A learned potential took the relaxation's first steps, and DFT finished it. No distortion of lower symmetry was looked for, except any that an order of spins or orbitals brings, so the crystal may be unstable against one.", "The hull is built from a list of measured and predicted phases of these elements, in the same method. Most of those were relaxed by a learned potential and then loosely by DFT, which in a few left the potential's cell as it was.", "In our tests the cohesive energies of 22 transition metals missed by 0.4 eV per atom on average, and a compound carries its elements' errors in proportion.", "The states at the Fermi level are averaged over about 0.1 eV.", "r²SCAN puts the magnetic metals Cr, Fe and Co too low in energy beside many of their compounds, so one that has been made can seem unstable, most of all where that element is among its competing phases. In our tests, the formation energies of CoSb, Co₂P, Zr₂Co, HfCo₂, FeGe, FeSi and Cr₃Si lay about 0.1 to 0.2 eV per atom above measured ones, but those of Pt's alloys with Cr or Fe (CrPt₃, FePt, FePt₃ and Fe₃Pt) lay about as far below."], "caution": "Some of these results are doubtful; see the notes after them.", "structure": {"cell": {"a": 5.004, "b": 3.259, "c": 5.546}, "sites": [["Co", "4c", -0.0015, 0.25, 0.2014], ["P", "4c", 0.1923, 0.25, 0.581]], "relaxed_in": "r²SCAN", "before_relaxation": {"source": "a measured one from the Crystallography Open Database", "space_group": "Pnma", "cell": {"a": 5.076, "b": 3.281, "c": 5.599}, "sites": [["Co", "4c", 0.005, 0.25, 0.2], ["P", "4c", 0.19, 0.25, 0.57]]}}, "values": {"formation_energy_eV_per_atom": -0.505, "energy_above_hull_meV_per_atom": 0, "cohesive_energy_eV_per_atom": 4.56, "band_gap_eV": 0.0, "states_at_fermi_level_per_eV_per_atom": 0.31, "unenhanced_sommerfeld_coefficient_mJ_per_K2_per_mol_of_atoms": 0.73, "density_g_per_cm3": 6.6, "volume_Å3_per_atom": 11.3, "magnetic_order": "ferromagnetic", "kind_of_order_is_decided_in_this_method": true, "net_moment_μB_per_formula_unit": 0.29, "dimensions_of_bonding": 3, "is_polar": false, "nearest_neighbours_Å": {"Co–P": 2.19}, "neighbours": {"Co": "6 P at 2.19 to 2.34 Å and 4 Co (2 at 2.56 and 2 at 2.77 Å) [CoP₆ octahedron, angles 72 to 105°]", "P": "6 Co at 2.19 to 2.34 Å"}, "lowest_mixture_of_other_formulas": [{"formula": "CoP2", "space_group": "P2_1/c", "share_of_atoms": 0.5, "formation_energy_eV_per_atom": -0.519, "structure_is_from": "the Materials Project"}, {"formula": "Co2P", "space_group": "Fm-3m", "share_of_atoms": 0.5, "formation_energy_eV_per_atom": -0.455, "structure_is_by_analogy": true}], "energy_above_that_mixture_meV_per_atom": -18}, "measured": ["Measured at an unlisted temperature: a = 5.076 Å, b = 3.281 Å and c = 5.599 Å (Wyckoff, Crystal Structures, volume 1, 1963; COD 9008928). The relaxed volume is 3.0% smaller. In the measured cell, the relaxed fractional coordinates put every atom within 0.07 Å of its measured place.", "Measurements find no magnetic order, down to liquid-helium temperatures, by magnetic susceptibility (Campbell et al., Crystals, 2026).", "Measured: density 6.24 g/cm³ (MnP type).", "Measured: density 6.402 g/cm³ (x-ray).", "Measured: formation enthalpy -146 kJ/mol (298 K).", "Measured: formation enthalpy -35 kcal/mol (298 K).", "Measured: volume 11.66 Å³/atom (diffraction)."], "notes_on_the_results": {"notes": ["Through its 6 P, Co shares faces with 2 Co, edges with 6 Co, and corners with 12 Co (Co–P–Co 122 to 133°).", "The formation energy is relative to ferromagnetic fcc Co (lower in r²SCAN than its usual form) and black P (measured enthalpies usually start from red P or else from white P, which lies higher).", "The Co₂P in the mixture lies 50 meV per atom below a measured form, which is in space group Pnma (COD 9009202).", "Learned potentials relaxed some other structures of this formula and put them higher, and DFT didn't calculate them, so one may still be lower. Of those with another symmetry than this one, the nearest are in space groups Cmc2_1, P6_3/mmc and Pbca, and are estimated to lie about 40, 65 and 80 meV per atom higher.", "The relaxed crystal is itself among the listed phases, one from the Materials Project, and the Materials Project or the COD lists a sample in its space group.", "DFT often gives a metal weak moments that the real one lacks, so this one's may not be real."]}, "run_times": {"relaxation_and_ground_state": ["r²SCAN single point, 13 runs: from 5 s (8 atoms, 480 k-points, light settings) to 67 s (16 atoms, 240 k-points, spin-polarised, light settings) on 4 vCPUs, summing to 4.7 min.", "r²SCAN single point, 5 runs (spin-polarised, light settings): from 6 s (16 atoms, 252 k-points) to 18 s (16 atoms, 256 k-points) on 16 vCPUs, summing to 51 s.", "r²SCAN relaxation, 3 runs: from 16 s (8 atoms, 400 k-points, 6 steps) to 32 s (16 atoms, 200 k-points, spin-polarised, 2 steps) on 4 vCPUs, summing to 77 s.", "r²SCAN relaxation, 4 runs (16 atoms, spin-polarised): from 14 s (240 k-points, 3 steps) to 56 s (576 k-points, 4 steps) on 16 vCPUs (AMD EPYC), summing to 1.9 min.", "r²SCAN relaxation, 3 runs (16 atoms, spin-polarised): from 4 s (576 k-points, 4 steps) to 4 s (216 k-points, 6 steps) on one H100 GPU, summing to 13 s.", "r²SCAN single point (8 atoms, 480 k-points, spin-polarised, light settings): 21 s on 16 vCPUs (AMD EPYC).", "r²SCAN single point, 2 runs (8 atoms, 480 k-points, spin-polarised, light settings): 38 to 59 s each on 4 vCPUs (AMD EPYC).", "r²SCAN relaxation (16 atoms, 200 k-points, spin-polarised, 7 steps): 32 s on one H100 GPU.", "r²SCAN single point with band energies (8 atoms, 1,152 k-points, bands at 405 k-points, spin-polarised): 30 s on 4 vCPUs (AMD EPYC 9R45).", "Together these used 81 vCPU-minutes and 45 s of an H100."]}}